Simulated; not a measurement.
{"series": "Ions by the loss of GeH3 from Si(GeH3)X3, in the gas", "what_changes": "the ligand X", "about": "These values are gathered from the members' own records, and the series may have further members that aren't given here. A pair of members is compared in the methods that have both. The methods disagree on it if two put it in opposite orders, each by more than any stated margin, and it's otherwise too close to tell if one is within that margin. Signs are counted likewise. A percentage is null where the mean size is within the margin. Agreement between methods doesn't show that they're right.", "quantities": [{"quantity": "the threshold at 0 K of dissociative attachment, with the electron on what is lost, in eV", "methods_and_checks": ["A threshold is the least energy that an electron has to bring for the parts at rest, with no barrier or resonance calculated, and a negative one means that the step gives out energy. Single points in PySCF, in a triple-zeta basis with diffuse functions (quadruple zeta for CCSD(T)), on ωB97X-D3(BJ) structures, with a shared spin–orbit shift and, unless the value is vertical, zero-point energy. A member may never have been made. Each ion has the lowest form that any start reached. Other isomers weren't searched for, and may lie lower. Thresholds of attachment aren't checked against measurements."], "members": [{"member": "e⁻ + Si(GeH3)F3 → SiF3 + GeH3⁻ (X = F)", "ωB97M-V": 1.79, "PBE0-D3(BJ)": 1.73, "r²SCAN-D4": 1.62, "B2GP-PLYP-D3(BJ)": 1.87, "CCSD(T)": 1.81}, {"member": "e⁻ + Si(GeH3)Cl3 → SiCl3 + GeH3⁻ (X = Cl)", "ωB97M-V": 1.54, "PBE0-D3(BJ)": 1.51, "r²SCAN-D4": 1.37, "B2GP-PLYP-D3(BJ)": 1.67, "CCSD(T)": 1.59}, {"member": "e⁻ + Si(GeH3)(NMe2)3 → Si(NMe2)3 + GeH3⁻ (X = NMe2, dimethylamido)", "ωB97M-V": 1.62, "PBE0-D3(BJ)": 1.55, "r²SCAN-D4": 1.39, "B2GP-PLYP-D3(BJ)": 1.74}, {"member": "e⁻ + Si(GeH3)(OMe)3 → Si(OMe)3 + GeH3⁻ (X = OMe, methoxo)", "ωB97M-V": 1.7, "PBE0-D3(BJ)": 1.64, "r²SCAN-D4": 1.5, "B2GP-PLYP-D3(BJ)": 1.81}], "agreement": {"margin": 0.05, "all methods": {"on_each_member's_sign": {"agree": 4, "disagree": 0}, "on_each_pair's_order": {"agree": 5, "disagree": 0, "too_close_to_tell": 1}}, "PBE0-D3(BJ) against ωB97M-V": {"on_each_member's_sign": {"agree": 4, "disagree": 0}, "on_each_pair's_order": {"agree": 5, "disagree": 0, "too_close_to_tell": 1}, "mean_difference": -0.055, "mean_absolute_difference_as_percent_of_the_mean_size": 3.3, "mean_absolute_difference_in_changes_between_members_as_percent_of_their_mean_size": 14.5}, "r²SCAN-D4 against ωB97M-V": {"on_each_member's_sign": {"agree": 4, "disagree": 0}, "on_each_pair's_order": {"agree": 5, "disagree": 0, "too_close_to_tell": 1}, "mean_difference": -0.193, "mean_absolute_difference_as_percent_of_the_mean_size": 11.6, "mean_absolute_difference_in_changes_between_members_as_percent_of_their_mean_size": 25.3}, "B2GP-PLYP-D3(BJ) against ωB97M-V": {"on_each_member's_sign": {"agree": 4, "disagree": 0}, "on_each_pair's_order": {"agree": 6, "disagree": 0}, "mean_difference": 0.11, "mean_absolute_difference_as_percent_of_the_mean_size": 6.6, "mean_absolute_difference_in_changes_between_members_as_percent_of_their_mean_size": 19.3}, "CCSD(T) against ωB97M-V": {"on_each_member's_sign": {"agree": 2, "disagree": 0}, "on_each_pair's_order": {"agree": 1, "disagree": 0}, "mean_difference": 0.035, "mean_absolute_difference_as_percent_of_the_mean_size": 2.1, "mean_absolute_difference_in_changes_between_members_as_percent_of_their_mean_size": 12.0}}}, {"quantity": "the threshold at 0 K of dissociative ionisation, in eV", "methods_and_checks": ["A threshold is the least energy that an electron has to bring for the parts at rest, with no barrier or resonance calculated, and a negative one means that the step gives out energy. Single points in PySCF, in a triple-zeta basis with diffuse functions (quadruple zeta for CCSD(T)), on ωB97X-D3(BJ) structures, with a shared spin–orbit shift and, unless the value is vertical, zero-point energy. A member may never have been made. Each ion has the lowest form that any start reached. Other isomers weren't searched for, and may lie lower. The check that follows covers only the members that are marked as within it. On 16 measured thresholds of dissociative ionisation (of halomethanes, three hydrides and three carbonyls), ωB97M-V is off by a mean of 0.25 eV (2.1%), which passes the limit of 3% that was set beforehand, as do its trends."], "members": [{"member": "e⁻ + Si(GeH3)F3 → SiF3⁺ + GeH3 + 2 e⁻ (X = F)", "ωB97M-V": 12.42, "PBE0-D3(BJ)": 12.55, "r²SCAN-D4": 12.44, "B2GP-PLYP-D3(BJ)": 12.5, "CCSD(T)": 12.5}, {"member": "e⁻ + Si(GeH3)Cl3 → SiCl3⁺ + GeH3 + 2 e⁻ (X = Cl)", "ωB97M-V": 10.92, "PBE0-D3(BJ)": 11.04, "r²SCAN-D4": 10.92, "B2GP-PLYP-D3(BJ)": 11.02, "CCSD(T)": 11.03}, {"member": "e⁻ + Si(GeH3)(NMe2)3 → Si(NMe2)3⁺ + GeH3 + 2 e⁻ (X = NMe2, dimethylamido)", "ωB97M-V": 8.03, "PBE0-D3(BJ)": 8.11, "r²SCAN-D4": 7.98, "B2GP-PLYP-D3(BJ)": 8.07}, {"member": "e⁻ + Si(GeH3)(OMe)3 → Si(OMe)3⁺ + GeH3 + 2 e⁻ (X = OMe, methoxo)", "ωB97M-V": 9.29, "PBE0-D3(BJ)": 9.39, "r²SCAN-D4": 9.3, "B2GP-PLYP-D3(BJ)": 9.31}], "agreement": {"margin": 0.05, "all methods": {"on_each_member's_sign": {"agree": 4, "disagree": 0}, "on_each_pair's_order": {"agree": 6, "disagree": 0}}, "PBE0-D3(BJ) against ωB97M-V": {"on_each_member's_sign": {"agree": 4, "disagree": 0}, "on_each_pair's_order": {"agree": 6, "disagree": 0}, "mean_difference": 0.108, "mean_absolute_difference_as_percent_of_the_mean_size": 1.1, "mean_absolute_difference_in_changes_between_members_as_percent_of_their_mean_size": 1.1}, "r²SCAN-D4 against ωB97M-V": {"on_each_member's_sign": {"agree": 4, "disagree": 0}, "on_each_pair's_order": {"agree": 6, "disagree": 0}, "mean_difference": -0.005, "mean_absolute_difference_as_percent_of_the_mean_size": 0.2, "mean_absolute_difference_in_changes_between_members_as_percent_of_their_mean_size": 1.5}, "B2GP-PLYP-D3(BJ) against ωB97M-V": {"on_each_member's_sign": {"agree": 4, "disagree": 0}, "on_each_pair's_order": {"agree": 6, "disagree": 0}, "mean_difference": 0.06, "mean_absolute_difference_as_percent_of_the_mean_size": 0.6, "mean_absolute_difference_in_changes_between_members_as_percent_of_their_mean_size": 1.9}, "CCSD(T) against ωB97M-V": {"on_each_member's_sign": {"agree": 2, "disagree": 0}, "on_each_pair's_order": {"agree": 1, "disagree": 0}, "mean_difference": 0.095, "mean_absolute_difference_as_percent_of_the_mean_size": 0.8, "mean_absolute_difference_in_changes_between_members_as_percent_of_their_mean_size": 2.0}}}, {"quantity": "the threshold at 0 K of dissociative attachment, with the electron on what remains, in eV", "methods_and_checks": ["A threshold is the least energy that an electron has to bring for the parts at rest, with no barrier or resonance calculated, and a negative one means that the step gives out energy. Single points in PySCF, in a triple-zeta basis with diffuse functions (quadruple zeta for CCSD(T)), on ωB97X-D3(BJ) structures, with a shared spin–orbit shift and, unless the value is vertical, zero-point energy. A member may never have been made. Each ion has the lowest form that any start reached. Other isomers weren't searched for, and may lie lower. Thresholds of attachment aren't checked against measurements."], "members": [{"member": "e⁻ + Si(GeH3)F3 → SiF3⁻ + GeH3 (X = F)", "ωB97M-V": 0.87, "PBE0-D3(BJ)": 1.02, "r²SCAN-D4": 1.03, "B2GP-PLYP-D3(BJ)": 1.09, "CCSD(T)": 1.04}, {"member": "e⁻ + Si(GeH3)Cl3 → SiCl3⁻ + GeH3 (X = Cl)", "ωB97M-V": 0.14, "PBE0-D3(BJ)": 0.29, "r²SCAN-D4": 0.26, "B2GP-PLYP-D3(BJ)": 0.34, "CCSD(T)": 0.28}, {"member": "e⁻ + Si(GeH3)(NMe2)3 → Si(NMe2)3⁻ + GeH3 (X = NMe2, dimethylamido)", "ωB97M-V": 2.13, "PBE0-D3(BJ)": 2.23, "r²SCAN-D4": 2.1, "B2GP-PLYP-D3(BJ)": 2.34}, {"member": "e⁻ + Si(GeH3)(OMe)3 → Si(OMe)3⁻ + GeH3 (X = OMe, methoxo)", "ωB97M-V": 1.8, "PBE0-D3(BJ)": 1.91, "r²SCAN-D4": 1.86, "B2GP-PLYP-D3(BJ)": 2.04}], "agreement": {"margin": 0.05, "all methods": {"on_each_member's_sign": {"agree": 4, "disagree": 0}, "on_each_pair's_order": {"agree": 6, "disagree": 0}}, "PBE0-D3(BJ) against ωB97M-V": {"on_each_member's_sign": {"agree": 4, "disagree": 0}, "on_each_pair's_order": {"agree": 6, "disagree": 0}, "mean_difference": 0.128, "mean_absolute_difference_as_percent_of_the_mean_size": 10.3, "mean_absolute_difference_in_changes_between_members_as_percent_of_their_mean_size": 2.8}, "r²SCAN-D4 against ωB97M-V": {"on_each_member's_sign": {"agree": 4, "disagree": 0}, "on_each_pair's_order": {"agree": 6, "disagree": 0}, "mean_difference": 0.0775, "mean_absolute_difference_as_percent_of_the_mean_size": 7.5, "mean_absolute_difference_in_changes_between_members_as_percent_of_their_mean_size": 9.1}, "B2GP-PLYP-D3(BJ) against ωB97M-V": {"on_each_member's_sign": {"agree": 4, "disagree": 0}, "on_each_pair's_order": {"agree": 6, "disagree": 0}, "mean_difference": 0.218, "mean_absolute_difference_as_percent_of_the_mean_size": 17.6, "mean_absolute_difference_in_changes_between_members_as_percent_of_their_mean_size": 1.9}, "CCSD(T) against ωB97M-V": {"on_each_member's_sign": {"agree": 2, "disagree": 0}, "on_each_pair's_order": {"agree": 1, "disagree": 0}, "mean_difference": 0.155, "mean_absolute_difference_as_percent_of_the_mean_size": 30.7, "mean_absolute_difference_in_changes_between_members_as_percent_of_their_mean_size": 4.1}}}]}